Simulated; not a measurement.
{"formula": "DyPSeS3", "space_group": "P-1", "property": "Bader charges", "method": {"name": "r²SCAN+rVV10, with Bader's analysis of the density", "program": "our DFT code", "known_error": "In our tests on ten compounds of lanthanides with 4f in the core, our DFT code's charge on the lanthanide was 0.03 to 0.08 e higher than VASP's, and no other element's differed by more."}, "notes": ["A Bader charge is not an oxidation state: in a salt it's usually smaller, and in an alloy it also counts how the atoms share the space.", "Our own script averages the atoms' charges, and gives any maximum of the density on a bond between two like atoms of a non-metal or metalloid to those atoms.", "The remaining notes are on the crystal's structure and ground state.", "Dy is calculated as trivalent, with its 4f electrons held in the core, so their moment and levels are left out. Its PAW file is pslibrary's, regenerated with an added f projector that was set by agreement with VASP.", "The gap in r²SCAN+rVV10 is usually too narrow, but the 4f levels that are left out, above all Pr's and Tb's, can really lie inside a wide gap, and make the real one narrower still."], "values": {"mean_charges_e": {"Dy": 1.95, "P": 1.34, "Se": -0.63, "S": -0.89}, "mean_basin_volumes_Å3": {"Dy": 16.0, "P": 11.0, "Se": 32.1, "S": 29.2}}, "structure": {"cell": {"a": 6.445, "b": 6.676, "c": 6.895, "alpha": 85.75, "beta": 87.97, "gamma": 82.94}, "sites": [["Dy", "2i", 0.2099, 0.2005, 0.0648], ["P", "2i", 0.305, 0.7676, 0.7965], ["Se", "2i", 0.1131, 0.5225, 0.7507], ["S", "2i", 0.0916, 0.0202, 0.7403], ["S", "2i", 0.3838, 0.7725, 0.0845], ["S", "2i", 0.4387, 0.2488, 0.3764]], "relaxed_in": "r²SCAN+rVV10", "starting_structure": "a calculated one from the Open Quantum Materials Database"}, "ground_state": {"method": "r²SCAN+rVV10", "program": "our DFT code", "energy_above_hull_meV_per_atom": 14, "magnetic_order_without_4f_moments": "none"}, "run_times": {"this_property": ["Our DFT code, r²SCAN+rVV10 single point with Bader charges (12 atoms, 144 k-points): 63 s on 16 vCPUs (Intel Xeon)."]}}